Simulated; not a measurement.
{"formula": "C24H12", "space_group": "P2_1/c", "property": "orbital make-up of the electronic states", "method": {"name": "r²SCAN+rVV10, with Löwdin's projections of the states", "program": "our DFT code", "known_error": "In our tests on 61 crystals, our DFT code and VASP agreed within 0.05 eV on a centre and 1 point on a share nine times in ten, but another choice of orbitals often changes a share by 10 to 60% of itself, and typically moves a centre by 0.1 eV, or by 0.3 for an early metal's d and 0.7 for a metal's p."}, "notes": ["Our DFT code projects the states on free atoms' orbitals, made orthogonal by Löwdin's method, and our own script averages over energy, so counts and shares are approximate.", "A shell's centre is the mean energy of the middle 80% of its filled states, over all its element's atoms, and its marks are the means around their 10% and 90% points. Its count includes its share of the bonds, so a formally empty shell has one too.", "Energies are from the valence-band top, and states are counted down to −12 eV, or −17 for C 2p. A shell may have gaps between its marks, so its centre is a mean and needn't be a level. Weight in a distant band can pull a mark far out, and the centre too.", "The shares of the highest filled and the lowest empty state are means over any states that are degenerate with them. Those within 0.3 eV can differ, since a flatter band nearby can outweigh that state.", "The rest of the states lies in shells that aren't named, such as most elements' outer s, or in no orbital, as between the atoms.", "The remaining notes are on the crystal's structure and ground state.", "In a crystal of molecules, the gap in r²SCAN+rVV10 was typically 35 to 45% narrower than by G₀W₀ in our tests."], "caution": "The crystal's structure or ground state is in some doubt; see the notes after the results.", "structure": {"cell": {"a": 9.894, "b": 4.621, "c": 15.777, "beta": 110.19}, "sites": [["C", "4e", 0.0201, 0.2083, 0.4395], ["C", "4e", 0.0401, 0.0818, 0.8795], ["C", "4e", 0.0825, 0.0436, 0.1857], ["C", "4e", 0.1212, 0.627, 0.0665], ["C", "4e", 0.1414, 0.0809, 0.5058], ["C", "4e", 0.1822, 0.0074, 0.8857], ["C", "4e", 0.2188, 0.5377, 0.6923], ["C", "4e", 0.2421, 0.7529, 0.1332], ["C", "4e", 0.2824, 0.161, 0.5113], ["C", "4e", 0.299, 0.1338, 0.9488], ["C", "4e", 0.3819, 0.6663, 0.138], ["C", "4e", 0.4016, 0.0337, 0.5792], ["H", "4e", 0.0666, 0.2058, 0.231], ["H", "4e", 0.1966, 0.6521, 0.339], ["H", "4e", 0.3114, 0.0608, 0.2428], ["H", "4e", 0.4069, 0.0777, 0.9517], ["H", "4e", 0.4737, 0.7661, 0.189], ["H", "4e", 0.5096, 0.0959, 0.5834]], "relaxed_in": "r²SCAN+rVV10", "starting_structure": "a measured one from the Crystallography Open Database"}, "values": {"filled_shells": {"C 2p": {"electrons_per_atom": 3.1, "centre_eV": -5.7, "lower_mark_eV": -12.2, "upper_mark_eV": -1.5}, "H 1s": {"electrons_per_atom": 0.7, "centre_eV": -6.24, "lower_mark_eV": -10.2, "upper_mark_eV": -3.5}}, "shares_within_0.3_eV_of_the_valence_band_top_percent": {"C 2p": 99, "the rest": 1}, "shares_within_0.3_eV_of_the_conduction_band_bottom_percent": {"C 2p": 97, "the rest": 3}, "shares_of_the_highest_filled_state_percent": {"C 2p": 99, "the rest": 1}, "shares_of_the_lowest_empty_state_percent": {"C 2p": 96, "the rest": 3}}, "ground_state": {"method": "r²SCAN+rVV10", "program": "our DFT code", "energy_above_hull_meV_per_atom": 115, "magnetic_order": "none"}, "notes_on_the_results": {"notes": ["The remaining notes are on the crystal's structure and ground state.", "Its volume ends 5% smaller than in the measured structure from which it began. The calculation leaves out thermal and zero-point expansion.", "Learned potentials relaxed some other structures of this formula and put them higher, and DFT didn't calculate them, so one may still be lower."]}, "run_times": {"this_property": ["Our DFT code, r²SCAN+rVV10 single point with density of states (72 atoms, 54 k-points, 288-point k-mesh for the density of states): 2.3 min on 16 vCPUs (Intel Xeon)."]}}